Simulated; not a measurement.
{"formula": "Cr3Cl5F", "space_group": "Cmmm", "property": "magnetic ground state among collinear orders", "method": {"name": "r²SCAN+U+rVV10 (U = 1 eV on Cr)", "program": "dft", "known_error": "On oxides and halides with a U in our tests, it told rightly whether a magnet has a net moment or is an antiferromagnet in 158 of 184, missed measured ordered moments by 0.3 μB on average, and gave an order to 10 of 11 that really have none. Its competing phases and elements may have used any of our builds. Put on one zero, their energies agreed within 0.13 meV per atom in nine of ten, but about one magnetic run in fifty ended in another state."}, "notes": ["The moments are spins alone, and a site's is that within a sphere whose radius is about 0.4 of its atom's shortest bond.", "A label such as Cr1 counts that element's sites, in the structure's order.", "In our tests on five chlorides and bromides, the gap in r²SCAN with a U was up to 1.5 eV too narrow. We have tested no fluoride, whose gap may be several eV too narrow."], "caution": "Some of these results are doubtful; see the notes after them.", "structure": {"cell": {"a": 9.08, "b": 25.049, "c": 3.394}, "sites": [["Cr", "2a", 0, 0, 0], ["Cr", "2c", 0.5, 0, 0.5], ["Cr", "4i", 0, 0.3533, 0], ["Cr", "4j", 0, 0.1745, 0.5], ["Cl", "4g", 0.3167, 0, 0], ["Cl", "4j", 0, 0.0653, 0.5], ["Cl", "4j", 0, 0.2865, 0.5], ["Cl", "8p", 0.1836, 0.1725, 0], ["F", "4j", 0, 0.4006, 0.5]], "relaxed_in": "r²SCAN+U+rVV10 (U = 1 eV on Cr)", "starting_structure": "a guess, made by putting other elements into another crystal's structure, and relaxing or resizing it with learned potentials"}, "values": {"magnetic_order": "antiferromagnetic", "kind_of_order_is_decided_in_this_method": false, "net_moment_μB_per_formula_unit": 0.0, "site_moments_μB": {"Cr1": [3.4, -3.4], "Cr2": [3.44, -3.44], "Cr3": [3.18, -3.18], "Cr4": [3.41, -3.41]}, "list_of_orders": [{"order": "parallel spins", "energy_meV_per_magnetic_atom": 0}, {"order": "the ground state's order (spins opposed in all of the Cr1–Cr1 pairs at 3.42 Å, half of the Cr1–Cr4 pairs at 4.68 Å, half of the Cr3–Cr4 pairs at 4.77 Å, half of the Cr1–Cr2 pairs at 4.84 Å, all of the Cr1–Cr3 pairs at 5.82 Å, all of the Cr4–Cr4 pairs at 5.88 Å and all of the Cr2–Cr4 pairs at 6.29 Å)", "energy_meV_per_magnetic_atom": 0.1}, {"order": "spins opposed in all of the Cr1–Cr1 pairs at 3.42 Å, half of the Cr1–Cr4 pairs at 4.68 Å, half of the Cr3–Cr4 pairs at 4.77 Å, half of the Cr1–Cr2 pairs at 4.84 Å, none of the Cr1–Cr3 pairs at 5.82 Å, all of the Cr4–Cr4 pairs at 5.88 Å and all of the Cr2–Cr4 pairs at 6.29 Å", "energy_meV_per_magnetic_atom": 0.3}]}, "ground_state": {"method": "r²SCAN+U+rVV10", "program": "dft", "energy_above_hull_meV_per_atom": 54}, "notes_on_the_results": {"notes": ["The lowest orders lie so close that the rougher and the final runs rank them differently, so the kind of order isn't decided.", "By their coarse meshes of k-points, the list's energies can be several meV off.", "The lowest calculated mixture of competing phases rests on the fitted energy of Cr, with which that metal's compounds are usually off by 0.1 eV for each of its atoms, and seldom by over 0.3. Alloys and other metal-rich compounds of Cr are left out in r²SCAN+U+rVV10, and one of them might lower the mixture.", "Spins are opposed in all of the Cr1–Cr1 pairs at 3.39 Å and in all of the Cr2–Cr2 pairs at 3.39 Å.", "This is the lowest state found from 39 collinear starts. The list's distances and energies, per Cr, are from rougher runs with fewer k-points, on the structure relaxed from parallel spins. With the two compared states relaxed and with the full k-points, this state lies 1.7 meV per Cr below parallel spins. The list leaves out further states, from +0.3 up.", "In its magnetic order, a distortion shifts atoms by up to 0.02 Å, which is averaged out in the structure that is given.", "The electrons with a U may settle in several states, and this is the lowest that a search found in this cell."]}}